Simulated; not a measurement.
{"formula": "TaFePt2", "space_group": "P4/mmm", "property": "relaxed structure and formation energy", "method": {"name": "r²SCAN", "program": "dft", "known_error": "On magnetic metals in our tests, it missed measured formation enthalpies by 0.08 eV per atom and volumes by 2% on average. Its competing phases and elements may have used any of our builds. Put on one zero, their energies agreed within 0.13 meV per atom in nine of ten, but about one magnetic run in fifty ended in another state."}, "notes": ["A learned potential took the relaxation's first steps, and DFT finished it. No distortion of lower symmetry was looked for, except any that an order of spins or orbitals brings, so the crystal may be unstable against one.", "The values with spin–orbit coupling rest on a further run, with no atom moved and the spins started along c. All the others leave it out.", "The hull is built from a list of measured and predicted phases of these elements, in the same method. Most of those were relaxed by a learned potential and then loosely by DFT, which in a few left the potential's cell as it was.", "In our tests the cohesive energies of 22 transition metals missed by 0.4 eV per atom on average, and a compound carries its elements' errors in proportion.", "The states at the Fermi level are averaged over about 0.1 eV.", "The formation energy is relative to bcc Ta, ferromagnetic bcc Fe and fcc Pt.", "r²SCAN puts the magnetic metals Cr, Fe and Co too low in energy beside many of their compounds, so one that has been made can seem unstable, most of all where that element is among its competing phases. In our tests, the formation energies of CoSb, Co₂P, Zr₂Co, HfCo₂, FeGe, FeSi and Cr₃Si lay about 0.1 to 0.2 eV per atom above measured ones, but those of Pt's alloys with Cr or Fe (CrPt₃, FePt, FePt₃ and Fe₃Pt) lay about as far below.", "r²SCAN can give a metal moments that are too large, or that the real one lacks, and can choose the wrong order."], "values": {"formation_energy_eV_per_atom": -0.515, "energy_above_hull_meV_per_atom": 97, "cohesive_energy_eV_per_atom": 6.51, "band_gap_eV": 0.0, "states_at_fermi_level_per_eV_per_atom": 0.61, "unenhanced_sommerfeld_coefficient_mJ_per_K2_per_mol_of_atoms": 1.44, "density_g_per_cm3": 17.56, "volume_Å3_per_atom": 14.83, "magnetic_order": "antiferromagnetic", "kind_of_order_is_decided_in_this_method": true, "net_moment_μB_per_formula_unit": 0.0, "formation_energy_with_spin_orbit_eV_per_atom": -0.513, "band_gap_with_spin_orbit_eV": 0.0, "states_at_fermi_level_with_spin_orbit_per_eV_per_atom": 0.61, "dimensions_of_bonding": 3, "is_polar": false, "nearest_neighbours_Å": {"Pt–Pt": 2.74, "Ta–Fe": 2.74}, "neighbours": {"Ta": "4 Fe at 2.74 Å and 8 Pt at 2.77 Å [cuboctahedron]", "Fe": "4 Ta at 2.74 Å and 8 Pt at 2.77 Å [cuboctahedron]", "Pt": "4 Pt at 2.74 Å, 4 Ta at 2.77 Å and 4 Fe at 2.77 Å [cuboctahedron]"}, "shortest_distances_of_other_pairs_Å": {"Ta–Ta": 3.87, "Fe–Fe": 3.87}, "lowest_mixture_of_other_formulas": [{"formula": "TaPt2", "space_group": "Cmcm", "share_of_atoms": 0.75, "formation_energy_eV_per_atom": -0.817, "structure_is_from": "the Materials Project"}, {"formula": "Fe", "share_of_atoms": 0.25}], "energy_above_that_mixture_meV_per_atom": 97}, "structure": {"cell": {"a": 3.871, "c": 3.958}, "sites": [["Ta", "1a", 0, 0, 0], ["Fe", "1c", 0.5, 0.5, 0], ["Pt", "2e", 0, 0.5, 0.5]], "relaxed_in": "r²SCAN", "before_relaxation": {"source": "a calculated one from the Alexandria database", "space_group": "P4/mmm", "cell": {"a": 3.847, "c": 4.006}, "sites": [["Ta", "1a", 0, 0, 0], ["Fe", "1c", 0.5, 0.5, 0], ["Pt", "2e", 0, 0.5, 0.5]]}}, "notes_on_the_results": {"notes": ["Another structure of this formula, one from Alexandria in space group I4/mmm, lies 96 meV per atom below the crystal. That structure has a formation energy of −0.611 eV per atom and 14.9 Å³ per atom, and is listed with 4 atoms in its primitive cell. On its own mesh of k-points, that structure's gap is zero in r²SCAN."]}, "run_times": {"relaxation_and_ground_state": ["The learned potential PET-OMat, first guess at the structure, which DFT may not use (4 atoms): 12 s on 4 vCPUs (AMD EPYC).", "r²SCAN single point, 3 runs (4 atoms, spin-polarised): from 17 s (150 k-points) to 25 s (588 k-points, light settings) on 4 vCPUs (Intel Xeon), summing to 66 s.", "r²SCAN relaxation (4 atoms, 640 k-points, spin-polarised, 6 steps): 26 s on 4 vCPUs (Intel Xeon).", "r²SCAN relaxation, 4 runs (spin-polarised): from 9 s (8 atoms, 294 k-points, 5 steps) to 21 s (8 atoms, 810 k-points, 4 steps) on 16 vCPUs, summing to 62 s.", "r²SCAN single point, 14 runs: from 8 s (4 atoms, 588 k-points, light settings) to 38 s (8 atoms, 810 k-points, spin-polarised) on 4 vCPUs (Intel Xeon), summing to 4.4 min.", "r²SCAN single point with band energies (8 atoms, 810 k-points, bands at 186 k-points, spin-polarised): 36 s on 16 vCPUs (Intel Xeon).", "r²SCAN single point with density of states (8 atoms, 144 k-points, 1,152-point k-mesh for the density of states, spin-polarised): 44 s on 4 vCPUs (Intel Xeon).", "r²SCAN+SOC single point with density of states (8 atoms, 144 k-points, 1,152-point k-mesh for the density of states): 43 s on 16 vCPUs (Intel Xeon).", "Together these used 65 vCPU-minutes."]}}